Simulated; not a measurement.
{"formula": "Y3NiSn3", "space_group": "C2/m", "property": "Mössbauer parameters", "of": {"nucleus": "119Sn"}, "method": {"name": "r²SCAN", "program": "dft", "known_error": "In our tests its isomer shifts missed 27 measured ones by 0.12 mm/s on average, and its splittings were typically a quarter off, and too large for tin(II)."}, "notes": ["The parameters are for atoms at rest. Velocities are for the γ ray of 23.87 keV. The splitting has the sign of eQVzz, for the excited level's tabulated quadrupole moment Q of −132 mb (Stone, IAEA, INDC(NDS)-0833, 2021). A site's number counts its element's sites in the structure's order.", "The isomer shift is against CaSnO₃ or SnO₂, from the density at the nucleus by a straight line that is fitted to the measured shifts of 27 sites. How well it ranks similar crystals hasn't been tested.", "Spin–orbit coupling is left out, which can move the gradients at and beside Sn. In our tests it moved some heavy elements' by next to nothing, and Bi's in Bi₂Se₃ by over half."], "values": {"sites": {"Sn1": {"isomer_shift_mm_per_s": 1.74, "quadrupole_splitting_mm_per_s": -1.53, "Vzz_1e21_V_per_m2": 18.4, "asymmetry": 0.13, "Vzz_axis": "along a"}, "Sn2": {"isomer_shift_mm_per_s": 1.9, "quadrupole_splitting_mm_per_s": 1.08, "Vzz_1e21_V_per_m2": -12.8, "asymmetry": 0.31, "Vzz_axis": "along b"}, "Sn3": {"isomer_shift_mm_per_s": 1.78, "quadrupole_splitting_mm_per_s": -1.21, "Vzz_1e21_V_per_m2": 14.5, "asymmetry": 0.21, "Vzz_axis": "at 69° to its shortest bond (to Ni)"}}, "mean_isomer_shift_mm_per_s": 1.81}, "structure": {"cell": {"a": 11.089, "b": 4.448, "c": 14.763, "beta": 109.8}, "sites": [["Y", "4i", 0.027, 0, 0.384], ["Y", "4i", 0.0934, 0, 0.9194], ["Y", "4i", 0.2436, 0, 0.2338], ["Ni", "4i", 0.2562, 0, 0.6076], ["Sn", "4i", 0.3488, 0, 0.4584], ["Sn", "4i", 0.3673, 0, 0.9232], ["Sn", "4i", 0.4645, 0, 0.7585]], "relaxed_in": "r²SCAN", "starting_structure": "a calculated one from the Alexandria database"}, "ground_state": {"method": "r²SCAN", "program": "dft", "energy_above_hull_meV_per_atom": 15, "magnetic_order": "none"}, "notes_on_the_results": {"notes": ["By Löwdin's projections, Sn1's valence shell holds 1.39 s and 3.14 p electrons, of which the p orbital along the axis of Vzz holds 0.91 electrons, and the two across it 1.12 each on average; Sn2's valence shell holds 1.34 s and 3.08 p electrons, of which the p orbital along the axis of Vzz holds 1.15 electrons, and the two across it 0.97 each on average; Sn3's valence shell holds 1.34 s and 3.21 p electrons, of which the p orbital along the axis of Vzz holds 0.92 electrons, and the two across it 1.14 each on average. These counts move charge from anions to cations, so they compare only between sites with like neighbours, and to about 0.03 electron. In our tests such counts followed large changes of a gradient, but not always those of about 10%. In a few test crystals an s electron was worth about +3.6 mm/s of shift, and a p electron −0.4."]}, "run_times": {"this_property": ["r²SCAN single point with electric field gradients, 2 runs (14 atoms): 19 s (288 k-points) and 36 s (588 k-points) on 16 vCPUs (AMD EPYC).", "r²SCAN single point (14 atoms, 288 k-points): 29 s on 16 vCPUs (AMD EPYC).", "Together these used 22 vCPU-minutes."]}}